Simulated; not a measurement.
{"formula": "Pb8Y6OF32", "space_group": "R-3", "property": "spin–orbit splittings at the band edges", "method": {"name": "r²SCAN with spin–orbit coupling", "program": "dft", "known_error": "In our tests on 11 semiconductors with no atom heavier than tellurium, r²SCAN's split-off energies were typically 5% under the measured ones (in Carrier and Wei, arXiv:cond-mat/0403409), while its gaps are usually too narrow, and its spin splittings have had only one test against measurement (Sakano et al., arXiv:1205.3005)."}, "notes": ["The bands, and so the gap, were made self-consistent with spin–orbit coupling, with no atom moved.", "The crystal has an inversion, which with time reversal keeps every level twofold, so no band's spins are split.", "Coordinates of k are in the reciprocal axes of the conventional cell.", "The remaining notes are on the crystal's structure and ground state.", "The gap of a halide in r²SCAN is typically 25 to 35% too narrow, by our tests.", "With spin–orbit coupling a gap in r²SCAN is usually too narrow, so it needn't be nearer the real one than the gap without."], "caution": "The crystal's structure or ground state is in some doubt; see the notes after the results.", "values": {"r²SCAN_gap_without_the_coupling_eV": 4.74, "r²SCAN_gap_with_the_coupling_eV": 4.14, "valence_top_at": "Γ", "conduction_bottom_at": "zone-boundary point k = (0, 0, 1.5)", "valence_spin_splitting_meV": 0, "valence_spin_splitting_coefficient_α_eV_Å": 0, "conduction_spin_splitting_meV": 0, "conduction_spin_splitting_coefficient_α_eV_Å": 0}, "structure": {"cell": {"a": 10.935, "c": 19.938}, "sites": [["Pb", "6c", 0, 0, 0.2665], ["Pb", "18f", 0.0383, 0.2124, 0.9213], ["Y", "18f", 0.0588, 0.2541, 0.4135], ["O", "3a", 0, 0, 0], ["F", "6c", 0, 0, 0.1421], ["F", "18f", 0.047, 0.5777, 0.1667], ["F", "18f", 0.0419, 0.257, 0.0433], ["F", "18f", 0.0367, 0.158, 0.6132], ["F", "18f", 0.0362, 0.2313, 0.7795], ["F", "18f", 0.0574, 0.2543, 0.2974]], "relaxed_in": "r²SCAN", "starting_structure": "a measured one from the Crystallography Open Database"}, "ground_state": {"method": "r²SCAN", "program": "dft", "energy_above_hull_meV_per_atom": 22, "magnetic_order": "none"}, "notes_on_the_results": {"notes": ["Without the coupling, the valence edge at Γ has three levels within 52 meV. With it, the second pair of levels there lies 13 meV lower than the first, and the third 52 meV lower. The closest fit to one threefold level has a split-off energy of 15 meV. That doesn't count as a value, since the fit misses one of the levels by 5.1 meV.", "Without the coupling, the conduction edge isn't a threefold level that lies clear of the other bands, so it gets no split-off energy.", "The remaining notes are on the crystal's structure and ground state.", "The ground state's band edges weren't searched for again with spin–orbit coupling, so its gap with that may be too wide."]}, "run_times": {"this_property": ["r²SCAN+SOC single point with band energies (47 atoms, 3×3×3 k-mesh, with a search for the band edges over many further k-points): 32 s on 16 vCPUs (AMD EPYC)."]}}